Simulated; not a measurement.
{"series": "Loss of CF3 from Sn(CF3)Z3 as a radical, in the gas", "what_changes": "the ligand Z, which stays", "about": "These values are gathered from the members' own records, and the series may have further members that aren't given here. A pair of members is compared in the methods that have both. The methods disagree on it if two put it in opposite orders, each by more than any stated margin, and it's otherwise too close to tell if one is within that margin. Signs are counted likewise. A percentage is null where the mean size is within the margin. Agreement between methods doesn't show that they're right.", "quantities": [{"quantity": "the reaction's enthalpy at 298 K, in kJ/mol", "methods_and_checks": ["Single points, in Gaussian bases, on PBE0-D3(BJ) structures, with shared vibrational and spin–orbit terms. CCSD(T) is in a triple-zeta basis, with MP2's correction to quadruple zeta. A member may never have been made. The check that follows covers only the members that are marked as within it. On 36 measured main-group bond enthalpies (nearly all to H, halogens or alkyls, and none of them to Ga or In), ωB97M-V is off by a mean of 10 kJ/mol (3.1%), and passes the marks that were set beforehand."], "members": [{"member": "SnH3(CF3) (Z = H)", "note": "It's within the check.", "ωB97M-V": 281.6, "PBE0-D3(BJ)": 261.6, "r²SCAN-D4": 252.3, "ωB97M(2)": 281.0, "CCSD(T)": 278.2}, {"member": "SnMe3(CF3) (Z = Me)", "note": "It's within the check.", "ωB97M-V": 301.6, "PBE0-D3(BJ)": 278.8, "r²SCAN-D4": 268.8, "ωB97M(2)": 300.5, "CCSD(T)": 298.6}, {"member": "Sn(CF3)4 (Z = CF3, trifluoromethyl)", "note": "It's within the check.", "ωB97M-V": 258.5, "PBE0-D3(BJ)": 238.9, "r²SCAN-D4": 226.9, "ωB97M(2)": 259.4, "CCSD(T)": 257.5}, {"member": "Sn(CF3)Cl3 (Z = Cl)", "note": "It's within the check.", "ωB97M-V": 240.5, "PBE0-D3(BJ)": 219.3, "r²SCAN-D4": 210.6, "ωB97M(2)": 242.6, "CCSD(T)": 240.5}], "agreement": {"margin": 4.0, "all methods": {"on_each_member's_sign": {"agree": 4, "disagree": 0}, "on_each_pair's_order": {"agree": 6, "disagree": 0}}, "PBE0-D3(BJ) against ωB97M-V": {"on_each_member's_sign": {"agree": 4, "disagree": 0}, "on_each_pair's_order": {"agree": 6, "disagree": 0}, "mean_difference": -20.9, "mean_absolute_difference_as_percent_of_the_mean_size": 7.7, "mean_absolute_difference_in_changes_between_members_as_percent_of_their_mean_size": 5.2}, "r²SCAN-D4 against ωB97M-V": {"on_each_member's_sign": {"agree": 4, "disagree": 0}, "on_each_pair's_order": {"agree": 6, "disagree": 0}, "mean_difference": -30.9, "mean_absolute_difference_as_percent_of_the_mean_size": 11.4, "mean_absolute_difference_in_changes_between_members_as_percent_of_their_mean_size": 5.9}, "ωB97M(2) against ωB97M-V": {"on_each_member's_sign": {"agree": 4, "disagree": 0}, "on_each_pair's_order": {"agree": 6, "disagree": 0}, "mean_difference": 0.325, "mean_absolute_difference_as_percent_of_the_mean_size": 0.4, "mean_absolute_difference_in_changes_between_members_as_percent_of_their_mean_size": 5.4}, "CCSD(T) against ωB97M-V": {"on_each_member's_sign": {"agree": 4, "disagree": 0}, "on_each_pair's_order": {"agree": 6, "disagree": 0}, "mean_difference": -1.85, "mean_absolute_difference_as_percent_of_the_mean_size": 0.7, "mean_absolute_difference_in_changes_between_members_as_percent_of_their_mean_size": 5.9}}}, {"quantity": "the length of the bond that breaks, in Å", "methods_and_checks": ["Relaxed in PBE0-D3(BJ), in the DFT code. On 33 measured gas-phase bond lengths, PBE0-D3(BJ) is off by a mean of 0.009 Å (0.5%), and passes the marks that were set beforehand."], "members": [{"member": "SnH3(CF3) (Z = H)", "PBE0-D3(BJ)": 2.206}, {"member": "SnMe3(CF3) (Z = Me)", "PBE0-D3(BJ)": 2.217}, {"member": "Sn(CF3)4 (Z = CF3, trifluoromethyl)", "PBE0-D3(BJ)": 2.209}, {"member": "Sn(CF3)Cl3 (Z = Cl)", "PBE0-D3(BJ)": 2.21}]}]}